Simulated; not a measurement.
{"formula": "Ca3Ir2Ga4", "space_group": "C2/m", "property": "plasma frequency and Fermi velocity", "method": {"name": "r²SCAN", "program": "The DFT code and BoltzTraP2 26.3.1", "known_error": "In our tests on 28 metals, its plasma frequencies missed the measured ones by 13% in the median and were mostly too high, most of all in the magnets Fe and FeSn, at 1.7 and 2.6 times the measured."}, "notes": ["BoltzTraP2 interpolated the bands from 2341 irreducible k-points. The sums over the Fermi surface are at 300 K, without spin–orbit coupling. The plasma frequency is Drude's, unscreened. All electrons are taken to have one mean free path λ, which isn't calculated. Correlations that make electrons heavier are left out."], "values": {"plasma_frequency_eV": 3.28, "rms_fermi_velocity_1e5_m_per_s": 4.69, "resistivity_times_mean_free_path_1e-16_ohm_m2": 23.3, "lowest_plasma_frequency_eV": 1.91, "highest_plasma_frequency_eV": 4.3, "resistivity_times_mean_free_path_along_best_axis_1e-16_ohm_m2": 14.4, "resistivity_times_mean_free_path_along_worst_axis_1e-16_ohm_m2": 54.5}, "structure": {"cell": {"a": 10.639, "b": 4.316, "c": 8.528, "beta": 106.63}, "sites": [["Ca", "2a", 0, 0, 0], ["Ca", "4i", 0.3851, 0, 0.6223], ["Ir", "4i", 0.3016, 0, 0.2296], ["Ga", "4i", 0.101, 0, 0.6424], ["Ga", "4i", 0.2859, 0, 0.93]], "relaxed_in": "r²SCAN", "starting_structure": "a calculated one from the Alexandria database"}, "ground_state": {"method": "r²SCAN", "program": "dft", "energy_above_hull_meV_per_atom": 52, "magnetic_order": "none"}, "notes_on_the_results": {"notes": ["The plasma frequency is 4.30 eV along b, 3.17 at 8° from the normal to the ab plane and 1.91 at 8° from a, with a root mean square of 3.28. On their own k-mesh, these sums have 0.39 states per eV and atom at the Fermi level.", "The resistivity times λ is 14.4 × 10⁻¹⁶ Ω m² along b, 24.4 at 5° from the normal to the ab plane and 54.5 at 5° from a, with a harmonic mean of 23.3."]}, "run_times": {"this_property": ["r²SCAN single point with band energies, 8 runs (9 atoms, 240 k-points): from 13 s (bands at 134 k-points) to 34 s (bands at 845 k-points) on 16 vCPUs (AMD EPYC), summing to 3.2 min.", "BoltzTraP2, band interpolation and Boltzmann transport, 4 runs (9 atoms, 5 bands): from 3 s (134 irreducible k-points) to 22 s (2,341 irreducible k-points) on 4 vCPUs (AMD EPYC), summing to 32 s.", "Together these used 53 vCPU-minutes."]}}